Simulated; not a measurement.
{"formula": "Nb5Ir4Zn", "space_group": "P4/mmm", "property": "electric field gradients and quadrupole couplings", "method": {"name": "r²SCAN", "program": "dft", "known_error": "These runs use's own PAW data, which differ from the ground state's."}, "notes": ["The gradients are for atoms at rest. Vzz is the tensor's principal value of largest size. A coupling is the size of eQVzz/h, for the isotope's tabulated quadrupole moment Q (Stone, IAEA, INDC(NDS)-0833, 2021). A site's number counts its element's sites in the structure's order.", "Spin–orbit coupling is left out, which can move the gradients at and beside Ir. In our tests it moved some heavy elements' by next to nothing, and Bi's in Bi₂Se₃ by over half."], "caution": "Some of these results are doubtful; see the notes after them.", "structure": {"cell": {"a": 2.861, "c": 19.398}, "sites": [["Nb", "1a", 0, 0, 0], ["Nb", "2g", 0, 0, 0.1997], ["Nb", "2g", 0, 0, 0.3976], ["Ir", "2h", 0.5, 0.5, 0.0991], ["Ir", "2h", 0.5, 0.5, 0.2992], ["Zn", "1d", 0.5, 0.5, 0.5]], "relaxed_in": "r²SCAN", "starting_structure": "a calculated one from the Alexandria database"}, "values": {"sites": {"Nb1": {"Vzz_1e21_V_per_m2": -0.68, "asymmetry": 0.0, "isotope": "93Nb", "quadrupole_coupling_size_MHz": 5.29, "highest_NQR_line_MHz": 0.882}, "Nb2": {"Vzz_1e21_V_per_m2": -1.52, "asymmetry": 0.0, "isotope": "93Nb", "quadrupole_coupling_size_MHz": 11.8, "highest_NQR_line_MHz": 1.96}, "Nb3": {"Vzz_1e21_V_per_m2": 2.95, "asymmetry": 0.0, "isotope": "93Nb", "quadrupole_coupling_size_MHz": 22.8, "highest_NQR_line_MHz": 3.8}, "Ir1": {"Vzz_1e21_V_per_m2": 8.36, "asymmetry": 0.0, "Vzz_axis": "along c", "isotope": "191Ir", "quadrupole_coupling_size_MHz": 165, "highest_NQR_line_MHz": 82.4}, "Ir2": {"Vzz_1e21_V_per_m2": 6.45, "asymmetry": 0.0, "Vzz_axis": "along c", "isotope": "191Ir", "quadrupole_coupling_size_MHz": 127, "highest_NQR_line_MHz": 63.6}, "Zn": {"Vzz_1e21_V_per_m2": -2.75, "asymmetry": 0.0, "isotope": "67Zn", "quadrupole_coupling_size_MHz": 8.12, "highest_NQR_line_MHz": 2.44}}}, "ground_state": {"method": "r²SCAN", "program": "dft", "energy_above_hull_meV_per_atom": null, "magnetic_order": "none"}, "notes_on_the_results": {"notes": ["At Ir1, a coarser mesh of k-points changes the gradient by 6%.", "By Löwdin's projections in the DFT code, Ir1's d orbitals hold 7.92 electrons, and dxy + dx²−y² − (dxz + dyz)/2 − dz² is −0.01, with z along the axis of Vzz; Ir2's d orbitals hold 7.89 electrons, and dxy + dx²−y² − (dxz + dyz)/2 − dz² is +0.03, with z along the axis of Vzz. These counts move charge from anions to cations, so they compare only between sites with like neighbours, and to about 0.03 electron. A positive imbalance makes Vzz more positive, but uneven p orbitals, which aren't counted, often outweigh it.", "The gradient at Ir1 and Ir2 is less sure than the known error says.", "At Nb1, Nb2, Nb3 and Zn, a coarser mesh of k-points may change the gradient by up to a quarter, or by 0.04 × 10²¹ V/m² where it is small.", "The remaining notes are on the crystal's structure and ground state.", "We don't give the energy above the hull, which is in doubt."]}, "run_times": {"this_property": ["r²SCAN single point with electric field gradients (10 atoms, 2,352 k-points): 3.0 min on 4 vCPUs (Intel Xeon).", "r²SCAN single point with electric field gradients on a coarser k-mesh as a check (10 atoms, 1,156 k-points): 28 s on 4 vCPUs (Intel Xeon).", "r²SCAN single point (10 atoms, 576 k-points): 29 s on 4 vCPUs (AMD EPYC).", "Together these used 16 vCPU-minutes."]}}